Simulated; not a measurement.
{"material": "amorphous Co₆₈Nb₁₈Hf₁₄", "nominal_atomic_percent": {"Co": 68.0, "Hf": 14.0, "Nb": 18.0}, "how_its_cells_were_made": "The learned potential PET-OMat-S 1.0 cooled 4 melts of about 100 atoms (starting temperature 1900 to 2100 K) at 15 to 45 K/ps, with its pressure corrected to DFT's, to 45% of their starting temperature, and then to 300 K in a few ps. VASP, in r²SCAN at one k-point, with collinear spin from a ferromagnetic start, then relaxed each glass's atoms and volume at 0 K. So fast a quench leaves more disorder than a real glass has, and the composition may really crystallise or unmix.", "cell": "Number 4 of 4. One cell's values scatter about the glass's.", "atoms_in_the_cell": {"Co": 68, "Hf": 14, "Nb": 18}, "structure": {"method": "A learned potential's quench, relaxed in r²SCAN by VASP.", "cubic_cell_side_angstrom": 11.03, "positions_angstrom": {"Co": [[2.41, 7.04, 6.64], [2.45, 9.48, 9.79], [3.34, 5.96, 1.6], [6.31, 3.15, 10.1], [7.87, 1.53, 9.81], [2.81, 2.29, 4.27], [1.26, 4.24, 4.41], [0.57, 1.9, 5.06], [0.13, 4.51, 8.93], [1.41, 9.35, 7.29], [7.9, 7.26, 4.25], [10.89, 7.54, 6.4], [9.63, 6.23, 8.2], [4.83, 2.17, 5.62], [6.36, 6.08, 5.67], [8.87, 5.56, 5.94], [10.65, 7.02, 0.06], [6.96, 1.64, 7.43], [7.76, 5.05, 3.75], [6.32, 6.77, 0.58], [10.01, 9.32, 8.17], [4.1, 10.89, 0.11], [9.2, 9.11, 1.06], [6.3, 8.95, 4.88], [7.14, 5.39, 9.88], [4.03, 2.13, 10.6], [6.08, 1.38, 0.94], [1.02, 8.76, 4.83], [1.99, 7.5, 0.33], [6.11, 4.37, 7.9], [5.91, 7.54, 9.44], [11.02, 2.27, 7.27], [2.29, 9.93, 1.25], [9.48, 4.31, 2.12], [1.77, 5.32, 10.42], [5.32, 1.92, 3.17], [4.92, 9.56, 9.26], [7.73, 2.58, 3.19], [3.3, 0.39, 8.93], [8.95, 1.69, 5.74], [4.77, 3.42, 1.4], [4.5, 7.55, 5.51], [3.34, 1.37, 1.92], [10.34, 2.16, 9.57], [6.11, 8.39, 7.23], [9.82, 1.01, 3.56], [3.63, 8.84, 7.49], [3.05, 8.25, 2.81], [3.99, 0.35, 4.5], [10.75, 10.85, 1.72], [2.27, 3.12, 6.51], [0.61, 0.16, 8.67], [5.69, 0.75, 9.52], [3.2, 9.37, 5.2], [0.31, 3.34, 0.23], [2.66, 5.11, 8.14], [8.01, 10.43, 6.49], [9.22, 0.77, 7.99], [4.8, 6.39, 7.67], [7.3, 6.28, 7.77], [3.42, 7.29, 9.29], [2.58, 3.55, 0.72], [0.34, 9.3, 10.72], [7.02, 8.87, 2.54], [3.24, 4.15, 3.01], [5.59, 4.15, 3.67], [7.99, 0.07, 2.04], [7.33, 10.11, 8.68]], "Hf": [[0.84, 7.31, 8.83], [9.21, 2.05, 1.05], [2.32, 0.64, 6.56], [7.0, 0.49, 4.46], [8.59, 6.85, 1.84], [5.26, 10.81, 6.87], [8.79, 3.61, 7.88], [5.45, 6.73, 3.12], [8.51, 7.87, 9.81], [4.43, 5.05, 10.24], [4.83, 10.16, 2.63], [3.98, 4.75, 5.7], [9.4, 4.84, 10.64], [9.3, 9.43, 3.77]], "Nb": [[1.33, 0.86, 0.07], [2.2, 6.5, 4.14], [6.93, 4.39, 1.36], [0.9, 2.54, 2.54], [1.54, 10.91, 3.51], [0.49, 8.32, 2.2], [0.58, 5.0, 6.6], [6.75, 9.89, 0.19], [0.7, 5.35, 1.82], [4.52, 2.59, 8.01], [9.5, 10.75, 10.27], [9.8, 3.66, 4.53], [10.36, 6.54, 4.19], [8.48, 8.07, 6.45], [10.58, 10.7, 6.09], [1.9, 2.8, 9.0], [4.31, 8.24, 0.5], [6.91, 3.46, 5.6]]}}, "density": {"method": "The volume that VASP's r²SCAN gave after the learned potential's quench.", "known_error": "Against 31 measured amorphous metals it was 3% high on average, and its root-mean-square error in a change was 9%.", "g_per_cm3": 10.1}}